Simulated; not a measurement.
{"material": "amorphous SiO₂/largely crystalline HfO₂ with an oxide layer of 50% Ge and 50% Lu, at 10.9×10¹⁴ cations/cm²", "family": "thinner and thicker dipole layers between amorphous silica and largely crystalline hafnia", "design": {"dopant": "Ge", "codopant": "Lu", "share": 50, "cations": 12}, "added_cations_1e14_per_cm2": {"Ge": 5.44, "Lu": 5.44}, "method": "Learned potentials made this structure. NEP89 quenched the two films, and PET-MAD relaxed them, and then, with every mass set to 25 u, melted the middle of the stack at 5000 K, held it at 3200 K for 4.5 ps, cooled it to 1400 K in 9 ps and then to 100 K, and relaxed it. r²SCAN at 500 eV (PAW, Γ point, dipole correction) then relaxed it for up to 12 steps, towards 0.12 eV/Å. Atoms tagged 0 stayed where the potentials put them, and those tagged 2 moved as one body. The undoped stacks' and crystalline oxides' values were calculated beforehand in the DFT code, with the same PAW files. A threshold shift is the vacuum step of a blank, which is the same stack with a layer of HfO₂, less this stack's. The blank's layer has as many cations as this one. What HSE06 adds to the blank is taken from a blank with eight. No cell was tested for whether bonds still join the silica to the hafnia.", "check_against_measurements": "At this dose the method failed its check. With La, Al and Y, mean shifts from the blank were 0.37 V off, where predicting no shift gives 0.29, though the three came out in the measured order. From the stack with no layer, which wasn't the check's zero, they were 0.20 V off. The measured values were interpolated or scaled from other doses, and the other elements and quantities are unchecked at this one. No measured shift was compared for Ge. No measured shift was compared for Lu.", "limits": "There is no silicon channel, gate metal or fixed charge, and the layer was put at the interface by hand. The potentials have no explicit long-range electrostatics. PET-MAD's energies favour large dipoles more than r²SCAN's do, so it probably exaggerates differences between layers. The slab's free faces can set its gap. The melt's height is fixed by an assumed volume for each oxide, which the added thickness mostly repeats.", "note": "This is one small glass. Its step scatters from glass to glass by 0.6 to 1.2 V, depending on the layer, so only the mean of many is a prediction. A state's shares are as the DFT code divides it among the atoms, and another division would give other shares.", "zero_of_the_shifts": "The blank only adds HfO₂ to HfO₂, which should shift nothing, yet its vacuum step lies 0.41 ± 0.05 V from that of the stack with no layer, for an unknown cause. So the zero of these shifts is unsure by about that much, and those from the blank were mostly more negative than the measured ones. This layer's mean shift is negative from the blank and positive from the stack with no layer, so the calculation doesn't show which way it moves a threshold.", "threshold_shift_of_all_cells_V": {"mean": -0.181, "standard_error": 0.082, "cells": 127, "mean_from_the_stack_with_no_layer": 0.219}, "r2SCAN": {"vacuum_step_hafnia_less_silica_eV": -2.629, "slab_gap_eV": 3.059, "highest_filled_state_shares": {"O": 0.9, "Si": 0.04, "Hf": 0.0, "Ge": 0.0, "Lu": 0.06}, "lowest_empty_state_shares": {"O": 0.39, "Si": 0.0, "Hf": 0.61, "Ge": 0.0, "Lu": 0.0}, "threshold_shift_V": 0.835, "largest_force_left_eV_per_angstrom": 0.08, "dopants": {"Ge": {"effective_coordination_number": 4.0, "oxygen_bond_angstrom": 1.774, "share_of_its_oxygens_on_Si": 0.1, "share_of_its_oxygens_on_Hf": 0.5}, "Lu": {"effective_coordination_number": 5.39, "oxygen_bond_angstrom": 2.212, "share_of_its_oxygens_on_Si": 0.27, "share_of_its_oxygens_on_Hf": 0.47}}, "Si_O_Si_bridges": 44, "oxygens_on_one_Si": 8, "O_O_bonds": 0}, "structure_from_the_learned_potentials": {"cell_angstrom": [10.5, 10.5, 31.0], "elements": "O O O O O O O O O O Si O O Si O Si O Si Si Si O O Si O Si Si O O O O O O O O O Si Si Si Si O O O O Si Si Si Si O O O O O O Si O Si Si Si O Si Si O O O Si O O O O O O O O O Hf O O Hf O O O O Hf Hf O Hf Hf O O O O O O O Hf Hf Hf O O O Hf O O O O Hf O O O O O Hf Hf O O O O Hf O O O Hf Hf O O Hf Hf O O O Hf O Hf O O Hf Hf O Hf O Hf O O O O Ge O O O O O O Lu O Lu Lu O Lu Ge O O Ge Ge Ge O O Lu Lu O O O O O O O Ge O", "tags": "111111010110011001101100110001111110100000001100101011010100010101000000212212122222111121121111122112211112221212222211212122112222211111212211111111111111111111111111111111111", "positions_angstrom": [[3.102, 3.007, 14.505], [5.624, 1.925, 15.015], [9.385, 10.342, 11.178], [1.354, 0.383, 10.187], [9.847, 5.772, 14.481], [10.194, 4.927, 11.135], [4.453, 9.65, 7.053], [9.636, 10.227, 13.826], [8.537, 1.467, 6.605], [8.49, 6.934, 11.044], [2.779, 4.51, 14.035], [7.376, 3.233, 5.292], [0.946, 4.693, 7.294], [4.481, 1.169, 11.914], [5.515, 0.314, 10.914], [6.876, 3.673, 9.215], [5.668, 2.308, 6.817], [6.557, 2.293, 13.681], [1.825, 1.927, 10.466], [7.638, 4.477, 6.333], [7.612, 4.617, 10.296], [6.997, 2.105, 9.654], [7.037, 1.801, 6.077], [3.736, 7.984, 9.112], [0.287, 3.861, 12.206], [10.364, 10.31, 9.856], [4.227, 7.091, 6.706], [0.634, 2.072, 6.885], [2.06, 8.692, 7.187], [7.696, 8.984, 12.567], [4.106, 5.194, 13.411], [4.42, 6.373, 11.13], [7.594, 1.136, 13.055], [0.832, 2.498, 11.57], [1.434, 8.134, 14.318], [10.15, 5.696, 7.317], [7.226, 7.702, 11.715], [1.544, 3.213, 7.623], [5.978, 0.838, 9.464], [6.539, 0.26, 5.7], [0.088, 8.867, 9.019], [5.784, 6.479, 8.682], [7.687, 3.846, 7.831], [4.573, 2.698, 7.943], [4.011, 2.044, 15.535], [4.978, 7.241, 9.885], [0.469, 8.68, 7.437], [9.09, 5.178, 6.192], [3.849, 0.202, 12.991], [5.279, 3.87, 8.857], [5.437, 2.393, 12.504], [10.352, 9.984, 6.661], [3.316, 1.954, 11.061], [8.554, 10.381, 12.611], [9.738, 0.863, 8.792], [4.736, 6.537, 12.745], [5.798, 6.813, 7.075], [8.963, 5.55, 10.315], [4.536, 1.378, 8.899], [9.944, 0.983, 7.191], [3.575, 8.362, 7.523], [4.221, 3.018, 16.816], [6.461, 5.6, 6.246], [3.33, 6.262, 17.954], [6.073, 9.755, 6.916], [7.221, 3.692, 14.296], [9.519, 5.755, 8.81], [6.605, 8.215, 6.764], [3.15, 3.108, 7.282], [6.627, 10.364, 8.332], [1.504, 2.949, 9.211], [10.481, 7.232, 6.92], [4.634, 1.275, 23.891], [1.1, 7.237, 20.182], [1.132, 7.996, 25.28], [1.129, 9.25, 23.697], [8.248, 0.207, 20.07], [6.381, 5.412, 24.18], [0.56, 1.448, 15.599], [1.134, 6.525, 23.893], [6.38, 4.037, 25.65], [8.128, 9.252, 23.698], [9.882, 5.413, 24.18], [4.634, 2.744, 25.282], [2.835, 7.851, 21.969], [1.09, 3.992, 21.387], [10.083, 1.043, 20.262], [9.942, 5.181, 21.945], [8.131, 6.528, 23.89], [8.071, 5.124, 19.899], [5.84, 0.223, 17.93], [1.135, 3.999, 23.701], [7.65, 7.598, 20.684], [6.275, 10.098, 21.926], [1.502, 5.375, 17.707], [1.152, 8.845, 21.569], [2.784, 0.9, 20.028], [2.884, 1.597, 25.708], [2.881, 4.038, 25.659], [2.122, 5.444, 15.305], [8.091, 4.022, 21.642], [9.877, 1.598, 25.708], [2.884, 6.848, 25.708], [6.417, 5.184, 22.046], [1.384, 2.081, 20.996], [6.285, 6.248, 19.833], [5.618, 5.904, 15.654], [6.381, 9.288, 25.656], [8.132, 1.28, 23.882], [4.632, 6.527, 23.889], [2.886, 10.43, 21.957], [9.879, 0.162, 24.181], [4.861, 3.678, 21.604], [6.38, 6.846, 25.707], [9.882, 6.848, 25.706], [4.638, 9.251, 23.695], [4.629, 4.0, 23.699], [2.881, 0.162, 24.18], [10.196, 5.4, 18.685], [5.79, 7.789, 18.368], [1.131, 1.275, 23.897], [4.458, 9.072, 21.622], [4.633, 7.996, 25.28], [9.823, 8.048, 21.781], [2.882, 9.289, 25.649], [8.132, 2.746, 25.277], [8.961, 3.789, 18.367], [9.88, 0.074, 22.07], [8.132, 4.004, 23.695], [6.386, 1.595, 25.705], [8.131, 7.997, 25.281], [9.88, 4.04, 25.652], [6.384, 0.16, 24.18], [2.871, 4.816, 22.028], [10.002, 9.706, 16.675], [9.59, 6.759, 20.155], [8.158, 9.307, 21.569], [8.361, 4.487, 16.61], [1.132, 2.748, 25.285], [9.628, 3.34, 13.134], [2.883, 5.41, 24.185], [9.877, 9.289, 25.653], [9.524, 3.001, 20.603], [4.97, 7.383, 20.818], [4.751, 4.89, 20.135], [0.797, 6.668, 14.871], [6.489, 6.616, 12.791], [9.234, 7.988, 18.662], [3.998, 9.695, 19.58], [0.493, 6.974, 16.693], [8.457, 1.624, 15.744], [7.18, 2.878, 18.469], [6.402, 1.33, 19.627], [5.99, 5.414, 18.015], [6.191, 3.692, 16.617], [9.531, 3.399, 15.111], [1.558, 4.581, 12.968], [7.606, 6.013, 14.757], [4.937, 6.648, 17.112], [4.294, 7.853, 13.466], [6.673, 2.653, 21.455], [9.498, 8.047, 16.971], [9.59, 0.367, 15.444], [4.913, 9.312, 17.982], [1.843, 4.59, 19.618], [4.259, 8.433, 16.566], [3.258, 9.35, 14.466], [3.092, 6.322, 20.385], [10.016, 1.9, 18.317], [1.039, 10.152, 19.982], [0.679, 3.694, 16.895], [8.223, 7.619, 15.923], [6.145, 8.137, 10.595], [3.388, 0.597, 15.737], [2.251, 1.487, 18.219], [0.952, 1.952, 17.231], [4.365, 2.035, 20.485]]}, "structure_after_r2SCAN": {"cell_angstrom": [10.5, 10.5, 31.0], "elements": "O O O O O O O O O O Si O O Si O Si O Si Si Si O O Si O Si Si O O O O O O O O O Si Si Si Si O O O O Si Si Si Si O O O O O O Si O Si Si Si O Si Si O O O Si O O O O O O O O O Hf O O Hf O O O O Hf Hf O Hf Hf O O O O O O O Hf Hf Hf O O O Hf O O O O Hf O O O O O Hf Hf O O O O Hf O O O Hf Hf O O Hf Hf O O O Hf O Hf O O Hf Hf O Hf O Hf O O O O Ge O O O O O O Lu O Lu Lu O Lu Ge O O Ge Ge Ge O O Lu Lu O O O O O O O Ge O", "tags": "111111010110011001101100110001111110100000001100101011010100010101000000212212122222111121121111122112211112221212222211212122112222211111212211111111111111111111111111111111111", "positions_angstrom": [[3.096, 2.846, 14.433], [5.597, 1.728, 14.945], [9.36, 10.272, 11.143], [1.358, 0.348, 10.153], [9.836, 5.585, 14.435], [10.202, 4.892, 11.11], [4.453, 9.65, 7.053], [9.623, 10.078, 13.764], [8.537, 1.467, 6.605], [8.491, 6.901, 11.046], [2.766, 4.352, 13.978], [7.376, 3.233, 5.292], [0.946, 4.693, 7.294], [4.45, 1.092, 11.87], [5.506, 0.257, 10.887], [6.876, 3.673, 9.215], [5.668, 2.308, 6.817], [6.53, 2.144, 13.626], [1.812, 1.89, 10.434], [7.638, 4.477, 6.333], [7.611, 4.608, 10.302], [6.989, 2.106, 9.666], [7.037, 1.801, 6.077], [3.736, 7.984, 9.112], [0.238, 3.776, 12.149], [10.359, 10.292, 9.839], [4.227, 7.091, 6.706], [0.634, 2.072, 6.885], [2.06, 8.692, 7.187], [7.656, 8.888, 12.566], [4.072, 5.049, 13.329], [4.392, 6.274, 11.073], [7.582, 1.018, 13.016], [0.791, 2.413, 11.534], [1.405, 7.938, 14.218], [10.15, 5.696, 7.317], [7.195, 7.619, 11.699], [1.544, 3.213, 7.623], [5.978, 0.838, 9.464], [6.539, 0.26, 5.7], [0.088, 8.867, 9.019], [5.784, 6.479, 8.682], [7.687, 3.846, 7.831], [4.573, 2.698, 7.943], [3.991, 1.87, 15.462], [4.95, 7.205, 9.872], [0.469, 8.68, 7.437], [9.09, 5.178, 6.192], [3.82, 0.102, 12.929], [5.279, 3.87, 8.857], [5.409, 2.305, 12.47], [10.352, 9.984, 6.661], [3.294, 1.912, 11.052], [8.534, 10.266, 12.563], [9.738, 0.863, 8.792], [4.714, 6.397, 12.682], [5.798, 6.813, 7.075], [8.967, 5.528, 10.304], [4.536, 1.378, 8.899], [9.944, 0.983, 7.191], [3.575, 8.362, 7.523], [4.213, 2.84, 16.741], [6.461, 5.6, 6.246], [3.303, 6.052, 17.888], [6.073, 9.755, 6.916], [7.197, 3.518, 14.278], [9.519, 5.755, 8.81], [6.605, 8.215, 6.764], [3.15, 3.108, 7.282], [6.627, 10.364, 8.332], [1.504, 2.949, 9.211], [10.481, 7.232, 6.92], [4.597, 0.965, 23.76], [1.076, 6.993, 20.058], [1.095, 7.686, 25.15], [1.092, 8.94, 23.566], [8.223, -0.051, 19.95], [6.344, 5.102, 24.049], [0.55, 1.245, 15.483], [1.097, 6.215, 23.762], [6.343, 3.727, 25.52], [8.091, 8.942, 23.567], [9.844, 5.103, 24.05], [4.597, 2.435, 25.151], [2.807, 7.585, 21.851], [1.045, 3.709, 21.25], [10.056, 0.783, 20.128], [9.902, 4.915, 21.838], [8.094, 6.218, 23.759], [8.042, 4.862, 19.766], [5.798, -0.016, 17.822], [1.098, 3.689, 23.57], [7.618, 7.326, 20.57], [6.245, 9.816, 21.814], [1.477, 5.176, 17.587], [1.122, 8.584, 21.428], [2.759, 0.639, 19.896], [2.846, 1.287, 25.577], [2.844, 3.728, 25.528], [2.117, 5.266, 15.27], [8.055, 3.764, 21.501], [9.84, 1.288, 25.577], [2.846, 6.538, 25.577], [6.382, 4.908, 21.928], [1.368, 1.808, 20.88], [6.25, 5.991, 19.696], [5.588, 5.737, 15.54], [6.344, 8.978, 25.525], [8.095, 0.97, 23.751], [4.595, 6.217, 23.758], [2.846, 10.151, 21.837], [9.842, -0.148, 24.05], [4.825, 3.401, 21.466], [6.343, 6.536, 25.576], [9.844, 6.538, 25.576], [4.601, 8.941, 23.565], [4.592, 3.69, 23.568], [2.844, -0.148, 24.05], [10.174, 5.18, 18.568], [5.759, 7.56, 18.243], [1.094, 0.965, 23.766], [4.426, 8.802, 21.488], [4.596, 7.686, 25.149], [9.793, 7.79, 21.66], [2.845, 8.979, 25.518], [8.095, 2.436, 25.146], [8.967, 3.553, 18.243], [9.856, -0.199, 21.942], [8.095, 3.694, 23.564], [6.349, 1.285, 25.574], [8.094, 7.687, 25.151], [9.843, 3.73, 25.521], [6.347, -0.15, 24.049], [2.843, 4.527, 21.909], [10.002, 9.512, 16.596], [9.561, 6.505, 20.034], [8.13, 9.036, 21.429], [8.354, 4.305, 16.535], [1.095, 2.438, 25.154], [9.54, 3.247, 13.027], [2.846, 5.1, 24.054], [9.84, 8.98, 25.522], [9.525, 2.74, 20.509], [4.939, 7.121, 20.683], [4.728, 4.61, 20.009], [0.784, 6.48, 14.795], [6.461, 6.489, 12.735], [9.21, 7.787, 18.59], [3.954, 9.429, 19.462], [0.479, 6.796, 16.62], [8.45, 1.454, 15.719], [7.194, 2.626, 18.369], [6.399, 1.081, 19.505], [5.941, 5.174, 17.893], [6.209, 3.451, 16.523], [9.513, 3.221, 15.009], [1.511, 4.45, 12.956], [7.582, 5.84, 14.683], [4.894, 6.43, 17.003], [4.269, 7.707, 13.409], [6.652, 2.39, 21.326], [9.486, 7.86, 16.898], [9.564, 0.187, 15.386], [4.867, 9.075, 17.862], [1.79, 4.341, 19.51], [4.18, 8.213, 16.466], [3.21, 9.206, 14.373], [3.055, 6.054, 20.273], [10.042, 1.664, 18.214], [1.012, 9.899, 19.847], [0.671, 3.48, 16.801], [8.192, 7.436, 15.873], [6.103, 8.088, 10.616], [3.351, 0.435, 15.686], [2.249, 1.268, 18.111], [0.963, 1.737, 17.108], [4.348, 1.751, 20.378]]}, "run_times": ["melt and quench of 2 cells with the learned potential PET-MAD, 64 runs (177 atoms): 4,263 to 6,006 s each on 4 vCPUs (AMD EPYC).", "r²SCAN relaxation, 127 runs (177 atoms): 154 to 1,325 s each on 16 vCPUs (AMD EPYC, Intel Xeon).", "HSE06 single point, 4 runs (177 atoms): 616 to 988 s each on 16 vCPUs (AMD EPYC, Intel Xeon).", "r²SCAN relaxation (177 atoms): 655 s on 16 vCPUs (Intel Xeon)."]}